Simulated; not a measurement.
{"formula": "Ti3Fe8Ga", "space_group": "R3m", "property": "magnetocrystalline anisotropy and orbital moments", "method": {"name": "r²SCAN with spin–orbit coupling, in the projected form, by second variation, summed by tetrahedra, without the spins' canting", "program": "dft", "known_error": "On 20 ferromagnetic metals in our tests, given their measured structures and orders, it had the measured easy direction for 16 and the anisotropy constant within a factor of two for 10, but another order can reverse its sign. r²SCAN has no unique form for spins that can tilt. On 60 random magnets with small cells, in the DFT code but with smearing, older PAW data and coarser k-meshes, the spin–orbit part in its multicollinear form, which we trust less, differed from the projected form's by a median of 21%, and had the other sign for 6."}, "notes": ["The anisotropy is for 0 K, and includes the dipolar energy. We haven't tested the orbital moments against measurements.", "An element's sites are numbered as they come in the structure.", "The remaining notes are on the crystal's structure and ground state.", "r²SCAN puts the magnetic metals Cr, Fe and Co too low in energy beside many of their compounds, so one that has been made can seem unstable, most of all where that element is among its competing phases.", "r²SCAN can give a metal moments that are too large, or that the real one lacks, and can choose the wrong order."], "values": {"anisotropy_constant_MJ_per_m3": -0.12, "anisotropy_energy_meV_per_magnetic_atom": -0.015, "easy_plane_at_right_angles_to": "c", "direction_is_clear_of_the_k_point_error": true, "field_that_turns_it_out_of_the_plane_T": 0.28, "spin_magnetisation_T": 1.08, "orbital_moments_μB": {"spins along c": {"Ti1": -0.024, "Ti2": -0.016, "Ti3": -0.018, "Fe1": 0.041, "Fe2": 0.033, "Fe3": 0.042, "Fe4": 0.043}, "spins along a": {"Ti1": -0.026, "Ti2": -0.018, "Ti3": -0.018, "Fe1": 0.045, "Fe2": 0.041, "Fe3": 0.04, "Fe4": 0.041}}}, "structure": {"cell": {"a": 4.806, "c": 23.59}, "sites": [["Ti", "3a", 0, 0, 0], ["Ti", "3a", 0, 0, 0.127], ["Ti", "3a", 0, 0, 0.5041], ["Fe", "3a", 0, 0, 0.3139], ["Fe", "3a", 0, 0, 0.8139], ["Fe", "9b", 0.1667, 0.8333, 0.3974], ["Fe", "9b", 0.1673, 0.8327, 0.8975], ["Ga", "3a", 0, 0, 0.6273]], "relaxed_in": "r²SCAN", "starting_structure": "a guess, made by putting other elements into a known structure and scaling its cell"}, "ground_state": {"method": "r²SCAN", "program": "dft", "energy_above_hull_meV_per_atom": 32, "magnetic_order": "ferrimagnetic"}, "notes_on_the_results": {"notes": ["Spin–orbit coupling is added to the collinear state by second variation. In r²SCAN the spin moments within atomic spheres are Ti1 −1.19, Ti2 −1.08, Ti3 −1.03, Fe1 2.44, Fe2 2.54, Fe3 2.50, Fe4 2.44, Ga −0.09 μB. The magnetic atoms are taken to be those of Fe1, Fe2, Fe3 and Fe4.", "The spins lie in the plane at right angles to c. Along c they cost 0.0147 meV per magnetic atom more, so K = −0.120 MJ/m³, to within about 0.016 from the k-points and how they are summed.", "In meV per magnetic atom, the energy along a less that along c is made of −0.0135 from spin–orbit coupling in second variation with smearing, −0.0017 from removing the smearing and +0.0005 from the dipolar fields between the atoms (without a sample's shape). Half the change in each element's spin–orbit energy is Ti −0.0011, Fe −0.0119, Ga −0.0002. That splits what two elements cause together equally between them, and would add up to the first part if second order were exact.", "Orbital moments are means over a site's atoms, projected on orthogonalised (Löwdin) atomic orbitals, in second variation, and positive where parallel to the atom's spin.", "As a magnet it has no easy axis, and so no magnetic hardness.", "The dipolar part is summed over the spin density of the run without spin–orbit coupling. It leaves out each atom's field on itself, taking an atom to be all the points that lie nearest to it. With touching spheres as the atoms, it would be +0.0007 meV per magnetic atom, in place of +0.0005.", "In its projected form, r²SCAN sees the spin density only along the direction that is being tested, so a tilt of the spins away from that direction has no exchange field. Symmetry lets the spins cant when they lie along some of these directions. The projected form leaves out the energy of that canting, which can exceed the whole anisotropy, and reverse its sign.", "The finest k-mesh has 2,048 points. The directions' energies are summed on it by tetrahedra, which have no smearing but converge more slowly with the k-mesh. The density, the spin and orbital moments and the elements' shares have a Gaussian smearing of 0.1 eV. The PAW data and the cutoff, of 561 eV, are the defaults of the DFT code."]}, "run_times": {"this_property": ["r²SCAN single point (12 atoms, 256 k-points, spin-polarised): 42 s on 4 vCPUs (Intel Xeon).", "NumPy and SciPy, dipolar sum over the spin density: 7 s on 4 vCPUs (Intel Xeon).", "r²SCAN single point with force-theorem magnetic anisotropy, continued from the converged state (12 atoms, 256 k-points, 2,048-point k-mesh for the non-self-consistent bands, spin-polarised): 7.2 min on 4 vCPUs (Intel Xeon).", "Together these used 32 vCPU-minutes."]}}